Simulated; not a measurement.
{"formula": "InAlCrF6", "space_group": "C2", "property": "magnetic ordering temperature, exchange couplings and magnons", "method": {"name": "r²SCAN+U (U = 1 eV on Cr) fit to collinear orders' energies, with a classical Monte Carlo", "program": "The DFT code and UppASD 6.0.2", "known_error": "On oxides and fluorides with a U it was mostly too low, and came within a quarter of the measured ordering temperature for 7 of 9 in our first test but only 1 of 11 in a second, where it gave 0.1 to 2 times the measured one, and it was far too high for a ferromagnetic iodide."}, "notes": ["These values belong to the calculated collinear order, which may well not be the real one, and another order would have others.", "The couplings are from the energies of collinear orders, with the relaxed crystal held. 20 runs were made, in cells of up to 36 atoms. The k-meshes have 18 to 40 points.", "The model leaves out anisotropy, which can hold a collinear order against a small gain.", "The Curie–Weiss temperature is much rougher than an ordering temperature, and can have the wrong sign where couplings compete.", "A coupling's neighbours are the number of such pairs that an atom of its first site has, on average.", "With the same couplings, quantum spins S would have mean-field and Curie–Weiss temperatures (S + 1)/S times as large as these classical ones.", "With a U the couplings and magnons may still be too strong. Classical spins order too low, which can hide that in the temperature.", "The remaining notes are on the crystal's structure and ground state.", "In our tests on five chlorides and bromides, the gap in r²SCAN with a U was up to 1.5 eV too narrow. We have tested no fluoride, whose gap may be several eV too narrow.", "r²SCAN+U can choose the wrong magnetic order, or give one to a crystal that really has none."], "caution": "Some of these results are doubtful; see the notes after them.", "structure": {"cell": {"a": 5.537, "b": 8.86, "c": 5.88, "beta": 91.19}, "sites": [["In", "2a", 0, 0, 0], ["Al", "2b", 0, 0.3226, 0.5], ["Cr", "2b", 0, 0.6607, 0.5], ["F", "4c", 0.1165, 0.4801, 0.6758], ["F", "4c", 0.1304, 0.189, 0.6928], ["F", "4c", 0.2144, 0.816, 0.6516]], "relaxed_in": "r²SCAN+U (U = 1 eV on Cr)", "starting_structure": "a calculated one from the Alexandria database"}, "values": {"curie_temperature_K": null, "mean_field_temperature_K": null, "curie_weiss_temperature_K": 0.66, "model_keeps_the_order": false, "magnon_bandwidth_meV": null, "mean_spins_with_what_they_induce_μB": {"Cr": 4.0}, "chief_couplings": [{"pair": "Cr–Cr", "distance_Å": 5.22, "neighbours": 4, "J_meV": -0.04}, {"pair": "Cr–Cr", "distance_Å": 5.54, "neighbours": 2, "J_meV": 0.12}, {"pair": "Cr–Cr", "distance_Å": 5.88, "neighbours": 2, "J_meV": 0.0}, {"pair": "Cr–Cr", "distance_Å": 7.91, "neighbours": 4, "J_meV": 0.02}, {"pair": "Cr–Cr", "distance_Å": 7.99, "neighbours": 2, "J_meV": 0.0}, {"pair": "Cr–Cr", "distance_Å": 8.16, "neighbours": 2, "J_meV": 0.01}]}, "ground_state": {"method": "r²SCAN+U", "program": "dft", "energy_above_hull_meV_per_atom": 105, "magnetic_order": "ferromagnetic", "kind_of_order_is_decided_in_this_method": false}, "notes_on_the_results": {"notes": ["They are fitted to E = −Σ J e·e over pairs of unit vectors, so a positive J favours parallel spins. There are 7 couplings, out to 8.2 Å, which take in those of longer bonds. Of the couplings, 1 is too small to tell from none, and taken as none. The fit misses the energies by 0.00 meV per spin, where those energies span 0.38 meV per spin. One of the orders lies 0.14 meV per spin below the calculated order.", "All of one atom's couplings add up to: Cr +0.17 meV.", "Cooled in UppASD, the model ends in another collinear order, 0.14 meV per spin below this order. That gain is 62.7% of the cooled state's energy. In that state the Cr–Cr pairs at 5.22 Å that are parallel in this order have a mean cosine of −1.00, and the Cr–Cr pairs at 8.16 Å that are parallel in this order have a mean cosine of −1.00.", "In a classical Monte Carlo (UppASD) the cooled state orders at 1.2 K, against 1.8 K in mean field. Since that state isn't the collinear order that was calculated, neither of its temperatures is given as a value.", "The remaining notes are on the crystal's structure and ground state.", "The magnetic order is undecided, since the lowest states are too close to rank with confidence.", "The gap depends on the order: in r²SCAN+U and on the same k-points, another state, with opposed spins and no net moment, has a gap that is 0.07 eV wider."]}, "run_times": {"this_property": ["r²SCAN+U single point, 6 runs (18 atoms, spin-polarised): from 20 s (30 k-points) to 30 s (36 k-points) on 4 vCPUs (AMD EPYC), summing to 2.4 min.", "r²SCAN+U single point, 14 runs (spin-polarised): from 12 s (18 atoms, 32 k-points) to 41 s (36 atoms, 24 k-points) on 16 vCPUs (AMD EPYC), summing to 5.0 min.", "UppASD, classical Heisenberg Monte Carlo temperature scan with the model's ground state (1 spin and 8 couplings per cell, supercells of some thousands of spins): 29 s on 16 vCPUs (AMD EPYC).", "Together these used 98 vCPU-minutes."]}}